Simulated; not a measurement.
{"formula": "RbMgZnBr5", "space_group": "C2/c", "property": "orbital make-up of the electronic states", "method": {"name": "r²SCAN+rVV10, with Löwdin's projections of the states", "program": "our DFT code", "known_error": "In our tests on 61 crystals, our DFT code and VASP agreed within 0.05 eV on a centre and 1 point on a share nine times in ten, but another choice of orbitals often changes a share by 10 to 60% of itself, and typically moves a centre by 0.1 eV, or by 0.3 for an early metal's d and 0.7 for a metal's p."}, "notes": ["Our DFT code projects the states on free atoms' orbitals, made orthogonal by Löwdin's method, and our own script averages over energy, so counts and shares are approximate.", "A shell's centre is the mean energy of the middle 80% of its filled states, over all its element's atoms, and its marks are the means around their 10% and 90% points. Its count includes its share of the bonds, so a formally empty shell has one too.", "In our tests against measurement (in arXiv:1505.05245 and arXiv:2007.11150), r²SCAN put the d states of Zn and Cd 1.6 to 3.2 eV too high.", "Energies are from the valence-band top, and states are counted down to −17 eV. A shell may have gaps between its marks, so its centre is a mean and needn't be a level. Weight in a distant band can pull a mark far out, and the centre too.", "The shares of the highest filled and the lowest empty state are means over any states that are degenerate with them. Those within 0.3 eV can differ, since a flatter band nearby can outweigh that state.", "These states are calculated without spin–orbit coupling, which would split Br 4p and Rb 4p.", "The remaining notes are on the crystal's structure and ground state.", "The gap of a halide in r²SCAN+rVV10 is typically 25 to 35% too narrow, by our tests."], "caution": "Some of these results are doubtful; see the notes after them.", "values": {"filled_shells": {"Rb 4p": {"electrons_per_atom": 6.0, "centre_eV": -8.82, "lower_mark_eV": -8.9, "upper_mark_eV": -8.8}, "Zn 3d": {"electrons_per_atom": 10.0, "centre_eV": -5.35, "lower_mark_eV": -5.5, "upper_mark_eV": -4.7}, "Br 4p": {"electrons_per_atom": 5.7, "centre_eV": -1.24, "lower_mark_eV": -3.1, "upper_mark_eV": -0.3}}, "shares_within_0.3_eV_of_the_valence_band_top_percent": {"Br 4p": 97, "Zn 3d": 1, "the rest": 1}, "shares_within_0.3_eV_of_the_conduction_band_bottom_percent": {"Br 4p": 13, "the rest": 87}, "shares_of_the_highest_filled_state_percent": {"Br 4p": 97, "Zn 3d": 2, "the rest": 1}, "shares_of_the_lowest_empty_state_percent": {"Br 4p": 10, "the rest": 90}}, "structure": {"cell": {"a": 9.122, "b": 12.068, "c": 9.57, "beta": 111.83}, "sites": [["Rb", "4e", 0, 0.3505, 0.25], ["Mg", "4a", 0, 0, 0], ["Zn", "4e", 0, 0.6882, 0.25], ["Br", "4e", 0, 0.073, 0.25], ["Br", "8f", 0.1153, 0.2027, 0.6075], ["Br", "8f", 0.1914, 0.4234, 0.9449]], "relaxed_in": "r²SCAN+rVV10", "starting_structure": "a calculated one from the Alexandria database"}, "ground_state": {"method": "r²SCAN+rVV10", "program": "our DFT code", "energy_above_hull_meV_per_atom": 32, "magnetic_order": "none"}, "notes_on_the_results": {"notes": ["The highest energy at which Rb 4p holds most of the states is −8.77 eV, and the next band begins 3.25 eV above that.", "The rest of the states lies in shells that aren't named, such as most elements' outer s, or in no orbital, as between the atoms. At the conduction-band bottom it is so large that the named shells are a poor description. Most metals' empty p shells aren't projected on, so their neighbours' counts and shares take in part of that weight."]}, "run_times": {"this_property": ["Our DFT code, r²SCAN+rVV10 single point with density of states (16 atoms, 48 k-points, 448-point k-mesh for the density of states): 81 s on 16 vCPUs (Intel Xeon)."]}}